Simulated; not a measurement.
{"formula": "CaB2N2H10", "space_group": "C2", "property": "Pockels effect", "method": {"name": "r²SCAN perturbation theory for χ⁽²⁾, the Raman tensors and the Born charges, and r²SCAN+rVV10 finite displacements for the vibrations at Γ, in a clamped cell at 0 K and at low optical frequency", "program": "The DFT code, with our own scripts for combining those by Veithen, Gonze and Ghosez's formula", "known_error": "In our tests on ten bulk crystals with gaps over 1.5 eV in r²SCAN, a main entry was typically 16% from the measured one and 0.6 to 1.3 times it, but three or four times off against films of AlN and GaN, and other entries were rougher."}, "notes": ["r is in Voigt's notation, with x along a, y along b and z normal to both. Symmetry gives the entries that aren't listed, and all change sign in the inverted crystal.", "Each largest value is over all polarisations of the light and directions of the field. The field's sense, which isn't given, is the one that makes r positive, and its parts' signs follow that.", "A field E changes the refractive index n by −n³rE/2.", "The groups that contain hydrogen are held in one orientation here. In a real crystal such groups often turn or are disordered, which can average their share of the effect away.", "The electrons' and the ions' parts are given for the six largest entries only.", "The remaining notes are on the crystal's structure and ground state.", "The gap in r²SCAN+rVV10 is typically 20 to 30% too narrow, by our tests."], "values": {"largest_r_pm_per_V": 1.15, "largest_n3r_pm_per_V": 5.44, "largest_n3r_over_the_permittivity_along_the_field_pm_per_V": 0.94, "of_the_largest_r": {"light_polarised": "along b", "field": "along b", "electrons_part_pm_per_V": 0.19, "ions_part_pm_per_V": 0.96, "clamped_permittivity_along_the_field": 5.8, "vibrations_that_give_most": [{"frequency_cm-1": 2374, "part_pm_per_V": 0.47, "kinetic_energy": "93% on H"}, {"frequency_cm-1": 248, "part_pm_per_V": 0.43, "kinetic_energy": "41% on B, 40% on H and 12% on Ca"}, {"frequency_cm-1": 434, "part_pm_per_V": 0.18, "kinetic_energy": "90% on H"}]}, "r_pm_per_V": {"r22": -1.15, "r61": -0.56, "r12": 0.41, "r63": 0.4, "r41": 0.26, "r43": 0.23, "r32": 0.07, "r52": -0.02}, "electrons_parts_pm_per_V": {"r22": -0.19, "r61": -0.04, "r12": -0.04, "r63": 0.11, "r41": 0.12, "r43": 0.18}, "ions_parts_pm_per_V": {"r22": -0.96, "r61": -0.51, "r12": 0.45, "r63": 0.28, "r41": 0.14, "r43": 0.05}, "refractive_indices_for_light_polarised": {"at θ = 5° from z and φ = 180° from x": 1.653, "along b": 1.68, "at θ = 85° from z and φ = 0° from x": 1.696}}, "structure": {"cell": {"a": 9.037, "b": 4.201, "c": 6.316, "beta": 93.45}, "sites": [["Ca", "2a", 0, 0, 0], ["B", "4c", 0.1713, 0.5087, 0.2168], ["N", "4c", 0.1679, 0.098, 0.7147], ["H", "4c", 0.0746, 0.6628, 0.3026], ["H", "4c", 0.1356, -0.0133, 0.5767], ["H", "4c", 0.1515, 0.2281, 0.2593], ["H", "4c", 0.1474, 0.5388, 0.0211], ["H", "4c", 0.1569, 0.3338, 0.6812]], "relaxed_in": "r²SCAN+rVV10", "starting_structure": "a calculated one from the Materials Project"}, "ground_state": {"method": "r²SCAN+rVV10", "program": "dft", "energy_above_hull_meV_per_atom": 37, "magnetic_order": "none"}, "notes_on_the_results": {"notes": ["The electrons' response keeps r²SCAN's own gap, which is about 4.2 eV on its k-mesh, though a mesh can miss the band edges. The cell is clamped, as above its acoustic resonances, so the part that a piezoelectric strain adds is left out.", "The product n³r is largest for about the same light and field as r.", "The ratio of n³r to the clamped permittivity along the field is largest for about the same light and field as r."]}, "run_times": {"this_property": ["r²SCAN DFPT Raman tensors and χ⁽²⁾ with their ground state (15 atoms, 48 k-points, 100-point k-mesh for the density and further k-points of its own for the field's response): 28 s on 16 vCPUs (AMD EPYC).", "r²SCAN+rVV10 finite-difference Γ-point phonons with their ground state (15 atoms, 72 k-points): 67 s on 16 vCPUs (AMD EPYC).", "r²SCAN DFPT permittivity and Born charges with their ground state (15 atoms, 72 k-points, further k-points of its own for the field's response): 8 s on 16 vCPUs (AMD EPYC).", "Together these used 27 vCPU-minutes."]}}